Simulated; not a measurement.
{"formula": "Cs3Sn4Br12", "space_group": "Im-3m", "property": "orbital make-up of the electronic states", "method": {"name": "r²SCAN+rVV10, with Löwdin's projections of the states", "program": "our DFT code", "known_error": "In our tests on 61 crystals, our DFT code and VASP agreed within 0.05 eV on a centre and 1 point on a share nine times in ten, but another choice of orbitals often changes a share by 10 to 60% of itself, and typically moves a centre by 0.1 eV, or by 0.3 for an early metal's d and 0.7 for a metal's p."}, "notes": ["Our DFT code projects the states on free atoms' orbitals, made orthogonal by Löwdin's method, and our own script averages over energy, so counts and shares are approximate.", "A shell's centre is the mean energy of the middle 80% of its filled states, over all its element's atoms, and its marks are the means around their 10% and 90% points. Its count includes its share of the bonds, so a formally empty shell has one too.", "Energies are from the Fermi level, and states are counted down to −17 eV. A shell may have gaps between its marks, so its centre is a mean and needn't be a level. Weight in a distant band can pull a mark far out, and the centre too.", "Densities of states are of both spins, and are converged to about 5%, except beside narrow peaks and in dips. Those at the Fermi level are averaged over about 0.1 eV, so beside a steep edge they take in its tail.", "The empty d shell of Cs isn't projected on, though those of Ca, Sr and Ba are. So the other atoms' figures take in part of that weight, and can read up to about a fifth higher than they would beside one of those three.", "The rest of the states lies in shells that aren't named, such as most elements' outer s, or in no orbital, as between the atoms. Most metals' empty p shells aren't projected on, so their neighbours' counts and shares take in part of that weight.", "These states are calculated without spin–orbit coupling, which would split Br 4p, Cs 5p and Sn 5p."], "caution": "The crystal's structure or ground state is in some doubt; see the notes after the results.", "values": {"filled_shells": {"Cs 5p": {"electrons_per_atom": 6.0, "centre_eV": -8.23, "lower_mark_eV": -8.3, "upper_mark_eV": -8.2}, "Sn 5s": {"electrons_per_atom": 1.8, "centre_eV": -5.78, "lower_mark_eV": -9.6, "upper_mark_eV": -0.7}, "Sn 5p": {"electrons_per_atom": 1.6, "centre_eV": null, "lower_mark_eV": null, "upper_mark_eV": -1.8}, "Br 4p": {"electrons_per_atom": 5.4, "centre_eV": -2.76, "lower_mark_eV": -4.9, "upper_mark_eV": -1.8}}, "states_at_the_fermi_level_per_eV_per_atom": 0.13, "mean_states_per_eV_per_atom_in_ranges_from_the_fermi_level": {"−1.5 to 0 eV": 0.18, "−0.3 to 0 eV": 0.15, "0 to 0.3 eV": 0.11, "0 to 1.5 eV": 0.035}, "shares_at_the_fermi_level_percent": {"Br 4p": 48, "Sn 5s": 33, "Sn 5p": 14, "the rest": 5}, "states_at_the_fermi_level_per_eV_per_atom_of_its_element": {"Sn 5s": 0.2, "Sn 5p": 0.084, "Br 4p": 0.095}}, "structure": {"cell": {"a": 11.375}, "sites": [["Cs", "6b", 0, 0.5, 0.5], ["Sn", "8c", 0.25, 0.25, 0.25], ["Br", "24h", 0, 0.2547, 0.2547]], "relaxed_in": "r²SCAN+rVV10", "starting_structure": "a calculated one from the Alexandria database"}, "ground_state": {"method": "r²SCAN+rVV10", "program": "our DFT code", "energy_above_hull_meV_per_atom": 48, "magnetic_order": "none"}, "notes_on_the_results": {"notes": ["Part of Sn 5p lies far down, among the s bands, which pull its lower mark down to −15.1 eV, and can pull its centre too, which comes out at −5.63 eV, so neither is given as a value.", "Within 1.5 eV of the Fermi level the density of states, per eV and atom and averaged over about 0.1 eV, is highest (0.25) at −0.85 eV. It stays above half of that from −1.48 to −0.03 eV. Within 1.5 eV of the Fermi level it is lowest (0.000) at the upper end of that range.", "The remaining notes are on the crystal's structure and ground state.", "The crystal's relaxation began in space group Im-3 with 19 atoms in the primitive cell, and ended within 0.03 Å of the higher symmetry of space group Im-3m.", "In our runs, under 1% of the halogen-rich crystals that began from a measured structure were metals without moments. So the real crystal may distort, split its valences or take moments, and have a gap, though HSE06 seldom opened one in such a metal's own structure."]}, "run_times": {"this_property": ["Our DFT code, r²SCAN+rVV10 single point with density of states (19 atoms, 5×5×5 k-mesh, 8×8×8 k-mesh for the density of states): 31 s on 16 vCPUs (Intel Xeon)."]}}